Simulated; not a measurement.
{"formula": "Ba2Sr4Bi3O2", "space_group": "I4/mmm", "property": "magnetic ground state among collinear orders", "method": {"name": "r²SCAN+rVV10", "program": "dft", "known_error": "On metals with no moment on V to Ni or in an f shell in our tests, it told rightly whether a magnet has a net moment or is an antiferromagnet in 4 of 7, gave moments to 7 of 18 that have no magnetic order, and made weak magnets' moments several times too large. Its competing phases and elements may have used any of our builds. Put on one zero, their energies agreed within 0.13 meV per atom in nine of ten, but about one magnetic run in fifty ended in another state."}, "notes": ["The values leave out spin–orbit coupling."], "values": {"magnetic_order": "none", "kind_of_order_is_decided_in_this_method": true, "net_moment_μB_per_formula_unit": 0.0}, "structure": {"cell": {"a": 5.083, "c": 27.564}, "sites": [["Ba", "4e", 0, 0, 0.3082], ["Sr", "8g", 0, 0.5, 0.0824], ["Bi", "2a", 0, 0, 0], ["Bi", "4e", 0, 0, 0.1723], ["O", "4e", 0, 0, 0.401]], "relaxed_in": "r²SCAN+rVV10", "starting_structure": "a calculated one from the Alexandria database"}, "ground_state": {"method": "r²SCAN+rVV10", "program": "dft", "energy_above_hull_meV_per_atom": 91}, "notes_on_the_results": {"notes": ["No lower state came from starting with parallel or opposed spins. The first, coarse run had moments, which died in the relaxation.", "Spin–orbit coupling takes the ground state's density of states at the Fermi level from 0.49 to 0.34 per eV per atom."]}}